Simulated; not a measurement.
{"formula": "TiNbC", "space_group": "P3m1", "property": "plasma frequency and Fermi velocity", "method": {"name": "r²SCAN", "program": "The DFT code and BoltzTraP2 26.3.1", "known_error": "In our tests on 28 metals, its plasma frequencies missed the measured ones by 13% in the median and were mostly too high, most of all in the magnets Fe and FeSn, at 1.7 and 2.6 times the measured."}, "notes": ["BoltzTraP2 interpolated the bands from 523 irreducible k-points. The sums over the Fermi surface are at 300 K, without spin–orbit coupling. The plasma frequency is Drude's, unscreened. All electrons are taken to have one mean free path λ, which isn't calculated. Correlations that make electrons heavier are left out.", "These are the figures of the magnetic order that is given, and can change much with that order."], "caution": "The crystal's structure or ground state is in some doubt; see the notes after the results.", "structure": {"cell": {"a": 3.086, "c": 4.945}, "sites": [["Ti", "1a", 0, 0, 0], ["Nb", "1b", "1/3", "2/3", 0.4928], ["C", "1c", "2/3", "1/3", 0.2359]], "relaxed_in": "r²SCAN", "starting_structure": "a calculated one from the Alexandria database"}, "values": {"plasma_frequency_eV": 3.07, "rms_fermi_velocity_1e5_m_per_s": 3.0, "resistivity_times_mean_free_path_1e-16_ohm_m2": 16.6, "lowest_plasma_frequency_eV": 3.02, "highest_plasma_frequency_eV": 3.09, "resistivity_times_mean_free_path_along_best_axis_1e-16_ohm_m2": 16.0, "resistivity_times_mean_free_path_along_worst_axis_1e-16_ohm_m2": 16.9, "spin_polarisation_of_current_percent": -26}, "ground_state": {"method": "r²SCAN", "program": "dft", "energy_above_hull_meV_per_atom": 69, "magnetic_order": "ferromagnetic"}, "notes_on_the_results": {"notes": ["The plasma frequency is 3.09 eV in the ab plane and 3.02 along c, with a root mean square of 3.07.", "The resistivity times λ is 16.9 × 10⁻¹⁶ Ω m² in the ab plane and 16.0 along c, with a harmonic mean of 16.6.", "The mean plasma frequency is 1.87 eV for the majority spin and 2.44 eV for the minority spin, which add in squares. In these sums the two spins have 0.15 and 0.39 states per eV and atom, with root-mean-square velocities of 3.50 and 2.80 × 10⁵ m/s. With one relaxation time, the current's spin polarisation is 26%, in favour of the minority spin.", "The remaining notes are on the crystal's structure and ground state.", "DFT often gives a metal weak moments that the real one lacks, so this one's may not be real."]}, "run_times": {"this_property": ["r²SCAN single point with band energies, 3 runs (3 atoms, 6,561 k-points, spin-polarised): from 13 s (bands at 320 k-points) to 17 s (bands at 523 k-points) on 16 vCPUs (AMD EPYC), summing to 45 s.", "BoltzTraP2, band interpolation and Boltzmann transport, 2 runs (3 atoms): 4 s (6 bands, 238 irreducible k-points) and 6 s (5 bands, 523 irreducible k-points) on 4 vCPUs (AMD EPYC).", "Together these used 13 vCPU-minutes."]}}